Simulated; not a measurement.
{"fragment": "SiHCl2", "formula": "SiHCl2", "face": "Mo₅Si₃(110)", "about": "Part of a network of reactions for the thermal atomic layer deposition of Mo5Si3 on itself. The slab was cut from the crystal at rev-vdW-DF2's lattice (a = 9.661, c = 4.905 Å), and is 6.8 Å thick, with its lowest 39% of atoms held and Si outermost. In rev-vdW-DF2 it had the lowest surface energy of 18 endings of 3 low-index faces that aren't polar, each in its smallest cell, at chemical potentials midway between those of the film's equilibria with its two neighbouring solids. In rev-vdW-DF2's tests of this slab with Cl, CO and an adatom, a finer k-mesh than the energies' moved an energy of adsorption by up to 0.01 eV (0.7%), a wider cell (where the site was the same) by 0.010 eV (0.5%), and more held layers by 0.11 eV (5.8%), where the percentages are of those energies' mean size.", "method": "Plane-wave PAW DFT. rev-vdW-DF2 made the structures and vibrations, from starts that learned potentials proposed, and r²SCAN+rVV10, optB88-vdW and RPBE are single points on those structures. optB88-vdW is close kin to rev-vdW-DF2, so their agreement shows little, and RPBE has no dispersion, so it binds large fragments too weakly. A star marks what is adsorbed. Each fragment is alone in its cell on a clean face, where a film that grows is crowded and rough. Energies are electronic, with no zero-point energy unless they say so. The slab is Mo30Si24, with its lowest 21 atoms held, in a cell of 1.01 nm² by 22.5 Å, with a dipole correction. Its k-mesh is 2×2 shifted for structures and 3×3 for energies, which are extrapolated from a Gaussian smearing of 0.2 eV. Each energy had a search for lower electronic states. rev-vdW-DF2's also tested for a magnet, and the other methods have spin only where it found one. Free molecules and solids were relaxed in rev-vdW-DF2 too, in cells and meshes of their own, and each method has one cutoff for them and the slab. Atoms count as bonded within 1.22 times the sum of their covalent radii plus 0.1 Å, and hollows of different stacking aren't told apart. Wavenumbers are with the slab held still, so by the reduced mass the stretch of a bond to one of its atoms is too low, by up to about half where that atom is much the lighter.", "search": "The learned potential PET-MAD relaxed 112 starts, which were made by docking it at random sites. It then tried 64 changes to the lowest. Another learned potential relaxed 144 more starts. DFT relaxed 2 of the proposed structures.", "known_errors": ["Against 9 binding energies of H, O and small molecules on Ru, Rh and Ir, derived from measurements, the mean absolute error was 0.33 eV (29% of the mean size) in rev-vdW-DF2, 0.49 (43%) in r²SCAN+rVV10, 0.33 (29%) in optB88-vdW and 0.29 (25%) in RPBE. In rev-vdW-DF2, all of them were too strong. RPBE's error is mostly that of NH₃ and two alkanes, which it binds too weakly or not at all. In rev-vdW-DF2, 7 differences between them of over 0.2 eV (0.61 on average) were 25% off, and 100% had the right sign. So rev-vdW-DF2 missed our pass mark (0.2 eV and 25%, with differences under 50% off and 85% right in sign). Trends between faces are barely tested. No measured case had a halogen, a precursor or a large ligand, or was on Mo or a compound.", "A random 75 early fragments were searched again, about three times as hard and from another seed. In rev-vdW-DF2 that found a state over 0.1 eV lower (3% of a mean formation energy) in 6 of them, by at most 0.8 eV. The larger ones among them had had about 50 to 65 starts on PET-MAD, where later ones have 112."], "first_starts_that_became_something_else_on_PET-MAD": {"SiHCl* + Cl*": 10, "SiCl2* + H*": 9, "SiH* + 2 Cl*": 2, "SiCl* + Cl* + H*": 2}, "formation_energy_eV": {"reaction": "2 HCl(g) + SiH4(g) → SiHCl2* + 2.5 H2(g)", "rev-vdW-DF2": -3.19, "r²SCAN+rVV10": -3.31, "optB88-vdW": -3.21, "RPBE": -2.23, "range": "1.08 eV, 36% of their mean size (0.12 eV without RPBE)", "signs": "agree"}, "in_rev-vdW-DF2": {"bonded": "Si to 2 Mo; H to 1 Mo", "bonds_to_the_slab_Å": {"Si2–Mo(s)": [2.43, 2.7], "H3–Mo(s)": [1.82]}, "own_bonds_Å": {"Cl1–Si2": 2.09, "Si2–H3": 1.65, "Si2–Cl4": 2.09}, "bader_charge_e": -0.35, "bader_charges_e": {"Cl1": -0.74, "Si2": 1.67, "H3": -0.55, "Cl4": -0.74}, "work_function_eV": {"clean": 4.92, "with_it": 5.29}, "d_band_centre_of_the_bonded_atoms_when_clean_eV": -0.32, "largest_move_of_a_slab_atom_Å": 0.21, "wavenumbers_cm-1": "34 61 71 125 128 228 273 498 508 512 1385 1525", "poses_and_their_eV_above_it_on_the_structures_mesh": [["Si to 2 Mo; H to 1 Mo", 0.0], ["Si to 1 Mo; Cl to 1 Mo", 0.57]], "structure_Å": "Cl1 0.00 0.00 2.58; Si2 1.20 -1.12 1.29; H3 0.10 -2.31 1.01; Cl4 2.41 -2.24 2.58; Mo(s) 1.95 -0.33 -0.88; Mo(s) 0.05 -2.37 -0.81"}, "run_times": ["a search for a fragment's poses with the learned potential PET-MAD (58 atoms): 295 s on 16 vCPUs (AMD EPYC).", "relaxations with a learned potential, and not DFT (58 atoms): 14 s on one shared H100.", "rev-vdW-DF2 relaxation of a slab, 3 runs (54 to 58 atoms): 20 to 54 s each on 16 vCPUs (AMD EPYC).", "rev-vdW-DF2 single point on a slab, with a search for lower electronic states, 3 runs (54 to 58 atoms): 14 to 300 s each on 16 vCPUs (AMD EPYC, Intel Xeon).", "r²SCAN+rVV10 single point on a slab, with a search for lower electronic states, 2 runs (54 to 58 atoms): 105 to 239 s each on 16 vCPUs (Intel Xeon).", "optB88-vdW single point on a slab, with a search for lower electronic states, 2 runs (54 to 58 atoms): 19 to 70 s each on 16 vCPUs (AMD EPYC, Intel Xeon).", "RPBE single point on a slab, with a search for lower electronic states, 2 runs (54 to 58 atoms): 16 to 99 s each on 16 vCPUs (AMD EPYC, Intel Xeon).", "rev-vdW-DF2 force constants of an adsorbate by finite differences in the DFT code (58 atoms): 400 s on 16 vCPUs (Intel Xeon)."]}